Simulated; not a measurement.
{"formula": "SbF3", "space_group": "Ama2", "property": "relaxed structure and ground state", "method": {"name": "rev-vdW-DF2", "program": "VASP 6.6.1", "in_general": "The crystal is relaxed with density functional theory in VASP, a plane-wave PAW code, using rev-vdW-DF2, a nonlocal van der Waals functional, with spin. DFT starts from a learned potential's guess (PET-MAD or PET-OMat) where that lies near the starting structure, and from the starting structure too where the guess goes far. A few collinear magnetic orders are tried wherever a moment survives, and the relaxation keeps the starting symmetry unless such an order lowers it. All this is at 0 K, for perfectly ordered crystals, without zero-point energy, spin–orbit coupling or a Hubbard U. VASP gives the energies, forces and stresses, and our own optimiser moves the atoms and the cell, with the stress corrected for the finite cutoff."}, "structure": {"cell": {"a": 7.183, "b": 7.404, "c": 4.885}, "sites": [["Sb", "4b", 0.25, 0.2119, 0], ["F", "4b", 0.25, 0.4637, 0.1522], ["F", "8c", 0.0668, 0.3046, 0.7247]], "relaxed_in": "rev-vdW-DF2", "starting_structure": "a measured one from the Crystallography Open Database", "before_relaxation": {"space_group": "Ama2", "cell": {"a": 7.26, "b": 7.46, "c": 4.95}, "sites": [["Sb", "4b", 0.25, 0.2138, 0], ["F", "4b", 0.25, 0.4474, 0.153], ["F", "8c", 0.0685, 0.294, 0.7398]]}}, "values": {"volume_Å3_per_atom": 16.24, "density_g_per_cm3": 4.57, "formation_energy_eV_per_atom": -2.387, "band_gap_eV": 4.55, "least_direct_gap_eV": 4.82, "magnetic_order": "none"}, "measured": ["Measured at an unlisted temperature: a = 7.260 Å, b = 7.460 Å and c = 4.950 Å (Journal of the Chemical Society A: Inorganic, Physical, Theoretical, page 2751, 1970; COD 1527327). The relaxed volume is 3.1% smaller. In the measured cell, the relaxed fractional coordinates put every atom within 0.13 Å of its measured place. One Sb atom's 3 nearest F in the measured crystal lie at a mean of 1.92 Å, and in the relaxed one the same atoms lie at a mean of 2.00 Å. Either the calculation or the measurement may be at fault, since published coordinates are often much less sure than the cell."], "notes_on_the_results": {"notes": ["Relaxed SbF₃: space group Ama2, 8 atoms in the primitive cell, 16.24 Å³ per atom, 4.57 g/cm³", "Neighbours: Sb has 6 F (3 at 2.00 to 2.01 and 3 at 2.50 to 2.53 Å) [SbF₃ trigonal pyramid]. F1 has 2 Sb at 2.01 and 2.50 Å (159° apart). F2 has 2 Sb at 2.00 and 2.53 Å (150° apart).", "The strongest bonds, judged by their lengths, form chains, and the shortest contact between those is Sb–F at 2.53 Å.", "Formation energy: −2.387 eV per atom, from rhombohedral Sb (space group R-3m) and F₂ molecules.", "Magnetism: no moments survive from a start with parallel spins.", "Band gap (rev-vdW-DF2): 4.55 eV, indirect, from a point near k = (0.08, 1, 0) to Γ. The least direct gap is 4.82 eV, at a point near k = (0.25, 0.83, 0). Here k is in the reciprocal axes of the conventional cell."]}, "run_times": {"this_calculation": ["VASP, rev-vdW-DF2 single point (8 atoms, 48 k-points, spin-polarised, light settings): 30 s on 16 vCPUs (Intel Xeon).", "The learned potential PET-OMat, finite-difference Hessian to precondition DFT's relaxation, 2 runs (8 atoms): 8 to 11 s each on 4 vCPUs (AMD EPYC).", "VASP, rev-vdW-DF2 relaxation, 2 runs (8 atoms): 1.8 min (144 k-points, 3 steps) and 2.5 min (48 k-points, 5 steps) on 16 vCPUs.", "VASP, rev-vdW-DF2 single point with band energies (8 atoms, 96 k-points, bands at 96 k-points): 1.7 min on 16 vCPUs (Intel Xeon).", "Together these used 1.7 vCPU-hours."]}}